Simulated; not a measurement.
{"step": "CHC(C)O* → CC(C)O* + H*", "face": "Mo(321)", "about": "Part of a network of reactions for the thermal atomic layer deposition of Mo on itself. The slab was cut from the crystal at rev-vdW-DF2's lattice (a = 3.149 Å), and is 8.2 Å thick, with its lowest 45% of atoms held. It has narrow (110) terraces, between close-packed steps. In rev-vdW-DF2's tests of this slab with Cl, CO and an adatom, a finer k-mesh than the energies' moved an energy of adsorption by up to 0.02 eV (0.9%), a wider cell (where the site was the same) by 0.010 eV (0.5%), and more held layers by 0.007 eV (0.4%), where the percentages are of those energies' mean size.", "method": "Plane-wave PAW DFT in our DFT code. rev-vdW-DF2 made the structures and vibrations, from starts that learned potentials proposed, and r²SCAN+rVV10, optB88-vdW and RPBE are single points on those structures. optB88-vdW is close kin to rev-vdW-DF2, so their agreement shows little, and RPBE has no dispersion, so it binds large fragments too weakly. A star marks what is adsorbed. Each fragment is alone in its cell on a clean face, where a film that grows is crowded and rough. Energies are electronic, with no zero-point energy unless they say so. The slab is Mo66, with its lowest 30 atoms held, in a cell of 1.11 nm² by 22.5 Å, with a dipole correction. Its k-mesh is 2×2 shifted for structures and 3×3 for energies, which are extrapolated from a Gaussian smearing of 0.2 eV. Each energy had a search for lower electronic states. rev-vdW-DF2's also tested for a magnet, and the other methods have spin only where it found one. Wavenumbers are with the slab held still, so by the reduced mass the stretch of a bond to one of its atoms is too low, by up to about half where that atom is much the lighter. Reactants and products are each at their lowest found, and apart, from runs that aren't among those timed here. Atoms count as bonded within 1.22 times the sum of their covalent radii plus 0.1 Å, and hollows of different stacking aren't told apart.", "search": "The learned potential PET-MAD began 18 scans and 40 guesses with the bonds half made, and refined the lowest, which it also tried at 24 other places. Another learned potential climbed from 32 copies of the lowest tops. DFT tried 3 of the lowest paths, and a lower one may exist. Moves between sites and conformers are taken to be faster than the step. One calculator jumped between all these structures, which is the likely cause of any warning on its trajectory's energy.", "known_errors": ["Against 15 barriers of small molecules on Ru, Rh, Ir and NiAl, derived from measurements (three are those of functionals that match molecular beams, one of them RPBE), the mean absolute error was 0.41 eV (46% of the mean size) in rev-vdW-DF2, 0.50 (55%) in r²SCAN+rVV10, 0.35 (39%) in optB88-vdW and 0.16 (18%) in RPBE. On average rev-vdW-DF2 put the 7 from the gas 0.56 eV (77%) too low, the 5 splittings on the surface 0.29 eV (31%) too low and the 3 recombinations 0.28 eV (22%) too high. In rev-vdW-DF2, 29 differences between them of over 0.2 eV (0.87 on average) were 58% off, and 86% had the right sign. So rev-vdW-DF2 missed our pass mark (0.2 eV and 25%, with differences under 50% off and 85% right in sign). RPBE met it. Trends between faces are barely tested. No measured case had a halogen, a precursor or a large ligand, or was on Mo or a silicide.", "A random 162 steps were searched again on PET-MAD alone, about three times as hard and from another seed. In rev-vdW-DF2 its top was over 0.1 eV lower (about 14% of a typical barrier) in 24, and that much higher in 11. Only 10 of the lower ones were converged saddles that lead to the products, and those were at most 0.5 eV lower.", "As a test of the program alone, VASP made r²SCAN+rVV10 single points on the same structures for 1099 steps of smaller fragments without spin. Its barriers differed from our DFT code's by a mean 0.004 eV (0.6% of their mean size), and by at most 0.03."], "outcome": "The top is a saddle that was converged on DFT's forces, with a negative curvature along its mode. DFT relaxations from its two sides gave the structures before and after it. Those could stop at 0.05 eV/Å, so either may be a shelf and no true minimum.", "top_above_the_reactants_eV": {"rev-vdW-DF2": 0.95, "r²SCAN+rVV10": 0.97, "optB88-vdW": 1.05, "RPBE": 1.02, "range": "0.10 eV, 10% of their mean size (0.10 eV without RPBE)"}, "reaction_energy_eV": {"rev-vdW-DF2": -0.02, "r²SCAN+rVV10": -0.07, "optB88-vdW": 0.04, "RPBE": -0.01, "range": "0.11 eV, of values near zero (0.11 eV without RPBE)", "signs": "differ"}, "rates": {"about": "By transition-state theory, at kT/h over the highest in free energy of the top and the two sides, with no tunnelling, diffusion or count of equivalent paths. Where two fragments meet, a constant is per site, and is to be multiplied by both coverages. The adsorbate's atoms vibrate harmonically on a rigid slab, with imaginary modes and those under 50 cm⁻¹ raised to that, which understates the entropy of what is loosely bound.", "°C": [200, 300, 400], "forward": {"rev-vdW-DF2_zero_point_change_to_the_top_eV": -0.17, "rev-vdW-DF2_prefactor_over_the_top_at_300_°C_per_s": "9.3e+12", "log10_rate_constant_per_s": {"rev-vdW-DF2": [4.7, 6.2, 7.2], "r²SCAN+rVV10": [4.4, 6.0, 7.1], "optB88-vdW": [3.5, 5.2, 6.5], "RPBE": [3.8, 5.5, 6.7], "range": [1.2, 1.0, 0.7], "range_without_RPBE": [1.2, 1.0, 0.7]}}, "backward": {"rev-vdW-DF2_zero_point_change_to_the_top_eV": -0.04, "rev-vdW-DF2_prefactor_over_the_top_at_300_°C_per_s": "7.4e+12", "log10_rate_constant_per_s": {"rev-vdW-DF2": [3.0, 4.8, 6.0], "r²SCAN+rVV10": [2.3, 4.2, 5.5], "optB88-vdW": [2.5, 4.4, 5.7], "RPBE": [2.3, 4.2, 5.5], "range": [0.7, 0.6, 0.5], "range_without_RPBE": [0.7, 0.6, 0.5]}}}, "in_rev-vdW-DF2": {"apart": {"CHC(C)O*": "C to 4 Mo; C to 3 Mo; C to 2 Mo; O to 2 Mo", "CC(C)O*": "C to 4 Mo (×2); C to 3 Mo; O to 2 Mo", "H*": "H to 2 Mo"}, "along_the_path": {"before": {"eV_against_the_top_on_the_structures_mesh": -0.93, "parting_C3–H4_Å": 1.1, "bonded": "C to 4 Mo; C to 3 Mo; C to 2 Mo; O to 2 Mo"}, "top": {"eV_against_the_top_on_the_structures_mesh": 0.0, "parting_C3–H4_Å": 1.64, "bonded": "C to 4 Mo; C to 3 Mo (×2); H to 2 Mo; O to 2 Mo"}, "after": {"eV_against_the_top_on_the_structures_mesh": -0.88, "parting_C3–H4_Å": 3.19, "bonded": "C to 4 Mo (×2); C to 3 Mo; H to 2 Mo; O to 2 Mo"}}, "at_the_top": {"bonds_to_the_slab_Å": {"C1–Mo(s)": [2.12, 2.19, 2.22, 2.35], "C2–Mo(s)": [2.3, 2.57, 2.58], "C3–Mo(s)": [2.07, 2.19, 2.38], "H4–Mo(s)": [1.97, 2.11], "O5–Mo(s)": [2.11, 2.21]}, "own_bonds_Å": {"C1–C2": 1.45, "C2–C3": 1.45, "C2–O5": 1.39}, "bader_charge_e": -2.45, "bader_charges_e": {"C1": -0.85, "C2": 0.39, "C3": -0.69, "H4": -0.22, "O5": -1.07}, "work_function_eV": {"clean": 4.45, "with_it": 4.64}, "d_band_centre_of_the_bonded_atoms_when_clean_eV": -0.2, "largest_move_of_a_slab_atom_Å": 0.24, "wavenumbers_cm-1": "1002i 247 299 326 380 409 427 556 589 655 843 859 1092 1130 1155", "structure_Å": "C1 0.00 0.00 0.16; C2 -1.21 0.51 0.77; C3 -1.66 1.80 0.27; H4 -3.28 1.80 0.54; O5 -1.99 -0.40 1.46; Mo(s) 0.71 -1.31 -1.45; Mo(s) -1.30 0.61 -1.53; Mo(s) 1.55 1.17 -0.67; Mo(s) -1.30 -1.96 0.06; Mo(s) -3.58 -0.23 0.08; Mo(s) -3.31 2.49 -1.30; Mo(s) -0.43 3.16 -0.69"}}, "run_times": ["a search for a fragment's poses with the learned potential PET-MAD (71 atoms): 331 s on 16 vCPUs (Intel Xeon).", "a search for a step's saddles with the learned potential PET-MAD (71 atoms): 411 s on 16 vCPUs (AMD EPYC).", "rev-vdW-DF2 search for a saddle and its ends in our DFT code, with the learned potential PET-MAD choosing the steps (71 atoms): 658 s on 16 vCPUs (AMD EPYC).", "rev-vdW-DF2 relaxation of a slab in our DFT code (66 atoms): 29 s on 16 vCPUs (AMD EPYC).", "rev-vdW-DF2 single point on a slab in our DFT code, with a search for lower electronic states, 3 runs (66 to 71 atoms): 15 to 747 s each on 16 vCPUs (AMD EPYC, Intel Xeon).", "r²SCAN+rVV10 single point on a slab in our DFT code, with a search for lower electronic states, 2 runs (66 to 71 atoms): 109 to 143 s each on 16 vCPUs (AMD EPYC).", "optB88-vdW single point on a slab in our DFT code, with a search for lower electronic states, 2 runs (66 to 71 atoms): 31 to 46 s each on 16 vCPUs (AMD EPYC).", "RPBE single point on a slab in our DFT code, with a search for lower electronic states, 2 runs (66 to 71 atoms): 29 to 37 s each on 16 vCPUs (AMD EPYC).", "searches for saddles and their ends with a learned potential, and not DFT (71 atoms): 7 s on one shared H100.", "rev-vdW-DF2 force constants of an adsorbate by finite differences in our DFT code (71 atoms): 599 s on 16 vCPUs (AMD EPYC)."]}